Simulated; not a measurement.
{"material": "amorphous SiO₂/largely crystalline HfO₂ with an oxide layer of 75% Ag and 25% Sr", "family": "dipole layers between amorphous silica and largely crystalline hafnia", "design": {"dopant": "Ag", "codopant": "Sr", "share": 25}, "added_cations_1e14_per_cm2": {"Ag": 5.44, "Sr": 1.81}, "method": "Learned potentials made this structure. NEP89 quenched the two films, and PET-MAD relaxed them, and then, with every mass set to 25 u, melted the middle of the stack at 5000 K, held it at 3200 K for 4.5 ps, cooled it to 1400 K in 9 ps and then to 100 K, and relaxed it. r²SCAN at 500 eV (PAW, Γ point, dipole correction) then relaxed it for up to 12 steps, towards 0.12 eV/Å. Atoms tagged 0 stayed where the potentials put them, and those tagged 2 moved as one body. The undoped stacks' and crystalline oxides' values were calculated beforehand in the DFT code, with the same PAW files. A threshold shift is the vacuum step of a blank, which is the same stack with a layer of HfO₂, less this stack's.", "check_against_measurements": "This method missed its check: for six elements, differences between mean shifts were 0.32 V off, where 0.25 was allowed and predicting no change gives 0.44. That supports a large change's direction, and not its size. The other quantities are unchecked. No measured shift was compared for Ag. Measured with Sr alone, in other stacks: the most negative of five caps of unknown dose (Kirsch et al., Applied Physics Letters, 2008), whose shifts were 0.25 to 0.6 V in size (Sivasubramani et al., VLSI Symposium 2007).", "limits": "There is no silicon channel, gate metal or fixed charge, and the layer was put at the interface by hand. The potentials have no explicit long-range electrostatics. PET-MAD's energies favour large dipoles more than r²SCAN's do, so it probably exaggerates differences between layers. The slab's free faces can set its gap. The melt's height is fixed by an assumed volume for each oxide, which the added thickness mostly repeats.", "note": "This is one small glass. Its step scatters from glass to glass by 0.6 to 1.2 V, depending on the layer, so only the mean of many is a prediction. A state's shares are as the DFT code divides it among the atoms, and another division would give other shares.", "zero_of_the_shifts": "The blank only adds HfO₂ to HfO₂, which should shift nothing, yet its vacuum step lies 0.26 ± 0.05 V from that of the stack with no layer, for an unknown cause. So the zero of these shifts is unsure by about that much, and those from the blank were mostly more negative than the measured ones.", "threshold_shift_of_all_cells_V": {"mean": -1.051, "standard_error": 0.075, "cells": 123, "mean_from_the_stack_with_no_layer": -0.787}, "r2SCAN": {"vacuum_step_hafnia_less_silica_eV": -0.957, "slab_gap_eV": 2.48, "highest_filled_state_shares": {"Si": 0.03, "O": 0.46, "Hf": 0.0, "Sr": 0.0, "Ag": 0.51}, "lowest_empty_state_shares": {"Si": 0.1, "O": 0.48, "Hf": 0.01, "Sr": 0.01, "Ag": 0.4}, "threshold_shift_V": -0.821, "largest_force_left_eV_per_angstrom": 0.092, "dopants": {"Ag": {"effective_coordination_number": 2.79, "oxygen_bond_angstrom": 2.246, "share_of_its_oxygens_on_Si": 0.93, "share_of_its_oxygens_on_Hf": 0.13}, "Sr": {"effective_coordination_number": 5.35, "oxygen_bond_angstrom": 2.506, "share_of_its_oxygens_on_Si": 0.42, "share_of_its_oxygens_on_Hf": 0.75}}, "Si_O_Si_bridges": 44, "oxygens_on_one_Si": 10, "O_O_bonds": 0}, "structure_from_the_learned_potentials": {"cell_angstrom": [10.5, 10.5, 29.0], "elements": "Si O O Si O O O O O O O O O O Si O O O O Si O Si O Si O O O Si O O Si O Si Si O O O O O Si O O Si Si Si Si Si O O O O O O Si Si O O O Si Si Si Si O O O O O O Si Si O O O O O Hf O O Hf Hf O O O Hf Hf O Hf O Hf O O Hf O O O O O O O O O O Hf Hf O Hf O Hf Hf Hf O O Hf O O O O O O O O Hf O O O O O O Hf O O Hf O Hf Hf O Hf O Hf Hf Hf O O O O Sr Ag O Ag Ag O O Sr Ag O Ag Ag", "tags": "0110000011001011011111110101001001100110111010111110011011000011000001101222211212122212221112222212212111211111211122111211212112221111222121221111111111111", "positions_angstrom": [[5.218, 5.362, 8.181], [1.319, 5.059, 9.506], [7.876, 3.944, 9.444], [4.324, 3.213, 6.293], [1.137, 1.319, 6.108], [6.629, 0.207, 6.311], [0.399, 10.289, 8.262], [4.559, 6.758, 7.622], [1.2, 6.141, 11.938], [4.219, 10.302, 16.146], [2.836, 3.386, 5.651], [2.194, 7.564, 6.838], [0.733, 7.876, 10.044], [7.838, 1.337, 8.428], [1.074, 3.435, 9.334], [9.592, 5.705, 10.387], [4.456, 1.588, 6.421], [9.007, 9.319, 9.864], [7.766, 6.683, 9.001], [8.937, 1.089, 12.284], [5.557, 5.694, 9.775], [4.865, 9.625, 9.684], [3.983, 10.082, 10.965], [7.09, 2.254, 14.444], [0.028, 6.51, 5.69], [8.495, 10.011, 12.288], [10.154, 7.907, 7.843], [0.639, 6.266, 10.435], [5.563, 3.87, 5.416], [4.366, 4.037, 7.715], [1.176, 2.419, 12.222], [4.326, 9.26, 6.47], [7.028, 4.199, 6.118], [8.651, 5.352, 9.079], [7.273, 7.701, 11.285], [3.38, 8.829, 8.834], [7.637, 2.713, 6.326], [5.708, 8.255, 9.335], [6.179, 0.977, 14.842], [1.472, 2.885, 6.387], [1.705, 5.507, 14.489], [6.452, 10.144, 10.66], [6.513, 7.055, 9.935], [0.607, 7.782, 6.52], [0.627, 5.365, 13.279], [0.201, 0.11, 6.641], [7.767, 9.305, 10.974], [6.356, 3.457, 13.562], [0.044, 1.239, 12.214], [8.415, 1.772, 13.667], [5.192, 7.416, 18.255], [1.792, 2.91, 7.979], [9.182, 0.542, 6.33], [6.204, 4.483, 14.913], [8.502, 2.426, 9.481], [9.522, 5.233, 7.74], [8.331, 1.861, 10.989], [1.669, 2.687, 10.661], [10.381, 8.952, 9.076], [7.81, 1.194, 6.826], [5.103, 0.162, 6.863], [3.623, 8.076, 7.409], [10.073, 2.786, 9.194], [4.67, 4.485, 15.373], [5.194, 0.178, 8.47], [0.514, 9.245, 5.806], [6.644, 5.122, 7.413], [0.252, 3.848, 5.914], [9.777, 5.136, 6.152], [5.828, 0.166, 16.397], [2.437, 1.888, 13.035], [8.309, 4.967, 5.431], [0.182, 1.863, 19.797], [5.447, 8.455, 21.759], [5.448, 5.736, 21.574], [1.95, 6.991, 23.156], [1.95, 5.737, 21.574], [3.766, 1.847, 19.396], [8.869, 5.937, 19.376], [5.445, 1.735, 23.148], [5.767, 4.501, 17.889], [3.695, 0.442, 23.512], [3.643, 9.789, 19.828], [7.196, 9.573, 22.045], [0.198, 4.328, 22.062], [1.944, 3.21, 21.766], [3.666, 8.856, 17.738], [7.194, 2.882, 23.582], [8.944, 1.735, 23.15], [8.947, 3.214, 21.769], [1.819, 9.836, 17.858], [1.881, 6.483, 16.232], [9.052, 2.003, 17.819], [7.196, 8.137, 23.578], [1.94, 0.487, 21.561], [8.951, 5.742, 21.581], [8.944, 0.488, 21.561], [1.949, 8.457, 21.758], [7.2, 7.057, 19.753], [0.195, 2.882, 23.584], [5.445, 0.484, 21.56], [7.274, 4.52, 19.902], [3.697, 4.325, 22.055], [1.964, 0.748, 19.364], [0.217, 4.534, 19.896], [5.57, 5.779, 19.404], [3.699, 8.139, 23.577], [1.817, 5.823, 19.479], [7.332, 3.22, 18.063], [0.138, 3.202, 18.278], [7.228, 9.825, 19.927], [3.669, 4.986, 19.798], [5.448, 6.989, 23.157], [5.482, 9.888, 18.065], [2.31, 7.336, 18.298], [7.18, 1.88, 19.615], [7.194, 0.441, 23.517], [3.7, 5.694, 23.529], [5.969, 1.592, 17.342], [7.232, 3.34, 15.733], [1.67, 2.074, 17.755], [3.698, 9.574, 22.041], [8.959, 4.526, 17.904], [9.721, 5.957, 13.733], [7.198, 5.694, 23.535], [8.69, 7.284, 17.748], [8.948, 8.46, 21.767], [1.579, 4.886, 17.608], [8.972, 0.691, 19.455], [5.448, 3.209, 21.763], [0.205, 5.695, 23.538], [1.944, 1.735, 23.149], [6.883, 9.362, 16.232], [5.419, 0.79, 19.507], [7.143, 8.552, 18.319], [8.977, 9.744, 18.036], [0.199, 9.576, 22.043], [0.192, 0.44, 23.518], [8.95, 6.992, 23.163], [0.136, 8.573, 18.212], [7.197, 4.328, 22.06], [0.093, 7.07, 19.565], [3.695, 2.883, 23.578], [0.202, 8.138, 23.576], [0.522, 3.778, 12.819], [3.737, 3.245, 17.378], [5.144, 0.255, 12.69], [0.41, 7.73, 16.313], [7.986, 5.395, 12.426], [5.302, 7.279, 15.347], [3.35, 7.75, 16.002], [6.876, 5.919, 14.734], [8.673, 7.533, 15.246], [3.484, 3.408, 14.028], [0.224, 9.84, 19.91], [3.099, 0.625, 14.597], [2.172, 0.282, 9.945]]}, "structure_after_r2SCAN": {"cell_angstrom": [10.5, 10.5, 29.0], "elements": "Si O O Si O O O O O O O O O O Si O O O O Si O Si O Si O O O Si O O Si O Si Si O O O O O Si O O Si Si Si Si Si O O O O O O Si Si O O O Si Si Si Si O O O O O O Si Si O O O O O Hf O O Hf Hf O O O Hf Hf O Hf O Hf O O Hf O O O O O O O O O O Hf Hf O Hf O Hf Hf Hf O O Hf O O O O O O O O Hf O O O O O O Hf O O Hf O Hf Hf O Hf O Hf Hf Hf O O O O Sr Ag O Ag Ag O O Sr Ag O Ag Ag", "tags": "0110000011001011011111110101001001100110111010111110011011000011000001101222211212122212221112222212212111211111211122111211212112221111222121221111111111111", "positions_angstrom": [[5.218, 5.362, 8.181], [1.312, 5.088, 9.381], [7.877, 3.958, 9.455], [4.324, 3.213, 6.293], [1.137, 1.319, 6.108], [6.629, 0.207, 6.311], [0.399, 10.289, 8.262], [4.559, 6.758, 7.622], [1.333, 6.072, 11.807], [4.376, 10.313, 15.88], [2.836, 3.386, 5.651], [2.194, 7.564, 6.838], [0.749, 7.896, 10.033], [7.838, 1.337, 8.428], [1.064, 3.463, 9.297], [9.623, 5.72, 10.357], [4.456, 1.588, 6.421], [9.009, 9.311, 9.853], [7.767, 6.69, 8.995], [9.005, 1.06, 12.199], [5.564, 5.694, 9.773], [4.876, 9.623, 9.68], [3.996, 10.093, 10.956], [7.203, 2.321, 14.225], [0.028, 6.51, 5.69], [8.511, 9.999, 12.261], [10.154, 7.907, 7.843], [0.678, 6.274, 10.358], [5.563, 3.87, 5.416], [4.366, 4.037, 7.715], [1.187, 2.401, 12.119], [4.326, 9.26, 6.47], [7.028, 4.199, 6.118], [8.653, 5.361, 9.074], [7.27, 7.706, 11.278], [3.38, 8.829, 8.834], [7.637, 2.713, 6.326], [5.706, 8.25, 9.328], [6.258, 1.059, 14.58], [1.472, 2.885, 6.387], [1.847, 5.407, 14.286], [6.467, 10.144, 10.62], [6.516, 7.056, 9.932], [0.607, 7.782, 6.52], [0.716, 5.317, 13.132], [0.201, 0.11, 6.641], [7.768, 9.294, 10.953], [6.507, 3.515, 13.301], [0.105, 1.173, 12.042], [8.577, 1.8, 13.579], [5.379, 7.43, 17.906], [1.792, 2.91, 7.979], [9.182, 0.542, 6.33], [6.321, 4.562, 14.654], [8.5, 2.438, 9.464], [9.522, 5.233, 7.74], [8.328, 1.845, 10.956], [1.71, 2.73, 10.594], [10.381, 8.952, 9.076], [7.81, 1.194, 6.826], [5.103, 0.162, 6.863], [3.623, 8.076, 7.409], [10.069, 2.795, 9.178], [4.78, 4.544, 15.069], [5.194, 0.178, 8.47], [0.514, 9.245, 5.806], [6.644, 5.122, 7.413], [0.252, 3.848, 5.914], [9.777, 5.136, 6.152], [5.983, 0.189, 16.114], [2.439, 1.883, 12.934], [8.309, 4.967, 5.431], [0.367, 1.884, 19.444], [5.636, 8.479, 21.408], [5.638, 5.76, 21.223], [2.14, 7.015, 22.805], [2.139, 5.761, 21.223], [3.946, 1.852, 19.061], [9.058, 5.961, 19.029], [5.634, 1.759, 22.796], [5.953, 4.536, 17.55], [3.885, 0.466, 23.161], [3.829, 9.801, 19.478], [7.386, 9.597, 21.693], [0.387, 4.352, 21.711], [2.134, 3.234, 21.414], [3.856, 8.864, 17.415], [7.383, 2.907, 23.231], [9.133, 1.759, 22.799], [9.136, 3.238, 21.418], [1.997, 9.84, 17.518], [2.059, 6.508, 15.935], [9.219, 2.019, 17.477], [7.385, 8.161, 23.227], [2.13, 0.511, 21.21], [9.14, 5.766, 21.229], [9.133, 0.512, 21.21], [2.138, 8.481, 21.407], [7.386, 7.083, 19.419], [0.384, 2.906, 23.232], [5.635, 0.508, 21.209], [7.458, 4.551, 19.555], [3.886, 4.349, 21.703], [2.145, 0.761, 19.012], [0.403, 4.547, 19.552], [5.75, 5.806, 19.059], [3.888, 8.163, 23.226], [1.996, 5.83, 19.139], [7.52, 3.26, 17.766], [0.322, 3.211, 17.925], [7.421, 9.847, 19.58], [3.858, 4.995, 19.448], [5.637, 7.013, 22.806], [5.681, 9.897, 17.745], [2.512, 7.338, 17.963], [7.369, 1.908, 19.304], [7.383, 0.465, 23.166], [3.89, 5.718, 23.178], [6.14, 1.613, 17.052], [7.343, 3.422, 15.481], [1.854, 2.078, 17.401], [3.887, 9.598, 21.689], [9.148, 4.541, 17.572], [9.841, 5.984, 13.554], [7.387, 5.718, 23.183], [8.858, 7.298, 17.408], [9.137, 8.484, 21.415], [1.762, 4.89, 17.287], [9.151, 0.711, 19.104], [5.637, 3.234, 21.412], [0.394, 5.719, 23.186], [2.133, 1.759, 22.798], [7.042, 9.408, 15.878], [5.61, 0.814, 19.169], [7.32, 8.559, 17.996], [9.162, 9.765, 17.679], [0.388, 9.6, 21.691], [0.382, 0.465, 23.166], [9.139, 7.016, 22.812], [0.317, 8.599, 17.869], [7.386, 4.352, 21.708], [0.283, 7.085, 19.203], [3.884, 2.907, 23.227], [0.391, 8.162, 23.225], [0.48, 3.733, 12.703], [3.905, 3.298, 17.084], [5.191, 0.306, 12.619], [0.586, 7.745, 15.978], [8.142, 5.157, 12.294], [5.424, 7.44, 14.838], [3.507, 7.785, 15.656], [7.004, 5.984, 14.448], [8.82, 7.637, 14.922], [3.611, 3.4, 13.759], [0.406, 9.861, 19.559], [3.12, 0.647, 14.474], [2.206, 0.293, 9.91]]}, "run_times": ["melt and quench of 2 cells with the learned potential PET-MAD, 64 runs (157 atoms): 2,708 to 5,599 s each on 4 vCPUs (AMD EPYC, Intel Xeon).", "r²SCAN relaxation, 125 runs (157 atoms): 108 to 845 s each on 16 vCPUs (AMD EPYC, Intel Xeon).", "HSE06 single point, 4 runs (157 atoms): 424 to 968 s each on 16 vCPUs (AMD EPYC, Intel Xeon)."]}